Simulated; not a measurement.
{"material": "amorphous Si₉₂Ca₈ oxynitride with 76% N", "nominal_atomic_percent": {"Ca": 3.35, "N": 44.22, "O": 13.96, "Si": 38.47}, "how_its_cells_were_made": "The learned potential PET-MAD-S 1.6 cooled 6 melts of about 101 atoms (starting temperature 3600 to 4200 K) at 78 to 92 K/ps, with its pressure corrected to DFT's, to 45% of their starting temperature, and then to 300 K in a few ps. VASP, in r²SCAN+rVV10 without spin, then relaxed each glass's atoms and volume at 0 K. Springs kept the hot anions from pairing. So fast a quench leaves more disorder than a real glass has, and the composition may really crystallise or unmix.", "cell": "Number 5 of 6. One cell's values scatter about the glass's.", "atoms_in_the_cell": {"Ca": 4, "N": 44, "O": 14, "Si": 38}, "structure": {"method": "A learned potential's quench, last relaxed in r²SCAN+rVV10 by our DFT code.", "cubic_cell_side_angstrom": 10.609, "positions_angstrom": {"Ca": [[1.02, 7.77, 0.17], [7.23, 10.6, 6.43], [0.44, 10.15, 8.72], [2.53, 2.57, 4.01]], "N": [[4.84, 2.75, 2.7], [4.08, 5.64, 2.19], [1.48, 4.57, 3.03], [6.53, 4.76, 1.59], [7.91, 2.78, 3.13], [1.3, 1.04, 6.03], [6.18, 1.68, 5.19], [1.96, 1.48, 0.69], [7.37, 6.99, 10.5], [0.6, 3.79, 10.51], [4.8, 9.74, 9.2], [10.07, 1.33, 9.98], [9.05, 10.48, 1.88], [9.43, 4.73, 3.43], [9.42, 0.54, 7.31], [6.94, 8.76, 2.39], [3.15, 3.39, 9.38], [2.96, 7.61, 9.39], [10.6, 6.96, 3.84], [4.7, 7.85, 3.96], [5.75, 6.39, 6.06], [4.79, 8.06, 0.94], [8.72, 3.16, 7.98], [6.89, 9.83, 0.16], [10.61, 2.04, 2.54], [10.44, 5.23, 6.38], [3.12, 7.03, 6.64], [3.45, 2.85, 6.59], [1.05, 9.88, 2.55], [5.95, 4.28, 4.17], [2.74, 9.61, 6.99], [8.13, 6.02, 5.67], [1.59, 8.93, 5.0], [1.64, 5.53, 8.52], [5.67, 3.11, 7.56], [2.34, 7.36, 2.62], [7.13, 8.66, 5.35], [9.85, 2.68, 5.39], [0.85, 3.06, 7.76], [4.78, 1.38, 0.04], [2.69, 0.97, 8.58], [8.68, 4.48, 0.65], [9.73, 6.05, 9.16], [7.2, 1.42, 9.07]], "O": [[9.86, 0.2, 4.5], [6.35, 0.78, 2.24], [10.61, 6.09, 1.19], [6.9, 6.56, 3.52], [7.83, 7.71, 7.88], [6.72, 4.42, 9.44], [2.56, 9.5, 0.33], [4.33, 5.36, 8.22], [0.58, 7.72, 7.32], [4.97, 0.53, 7.11], [3.71, 0.26, 2.23], [3.47, 0.63, 4.73], [9.69, 8.59, 9.69], [3.36, 5.56, 4.67]], "Si": [[1.95, 8.2, 6.5], [6.51, 8.26, 0.8], [7.22, 7.34, 6.4], [10.01, 3.59, 6.88], [7.2, 5.26, 0.12], [2.28, 10.59, 1.53], [1.55, 3.94, 9.1], [8.62, 7.45, 9.33], [3.88, 8.68, 10.23], [3.18, 1.79, 10.04], [3.11, 6.43, 8.26], [0.24, 6.15, 7.8], [2.38, 10.4, 5.48], [4.1, 7.41, 2.38], [6.69, 5.61, 4.84], [4.24, 6.79, 5.36], [4.89, 1.31, 1.77], [7.07, 3.12, 8.5], [10.08, 5.05, 10.58], [3.81, 10.4, 7.99], [5.21, 4.46, 2.58], [5.04, 2.01, 6.36], [0.2, 5.58, 2.75], [7.48, 10.27, 1.76], [6.32, 2.62, 3.86], [10.22, 0.31, 2.86], [6.01, 0.33, 9.85], [8.04, 4.23, 2.22], [2.7, 5.65, 3.18], [2.07, 2.0, 7.23], [6.47, 8.13, 3.87], [8.98, 1.52, 8.71], [1.17, 8.31, 3.5], [4.18, 3.78, 7.98], [9.65, 5.91, 4.95], [0.31, 2.15, 0.58], [10.19, 1.02, 5.88], [9.55, 2.9, 3.7]]}}, "density": {"method": "The volume that VASP's r²SCAN+rVV10 gave after the learned potential's quench.", "known_error": "It was 4% from the measured density (root mean square) in 45 oxide glasses and dense films.", "g_per_cm3": 2.88}, "thermal_conductivity": {"method": "Calculated by the harmonic theory of Allen and Feldman, in r²SCAN+rVV10 without spin, by our plane-wave PAW DFT code. That relaxed the cell's atoms again at its volume, to 0.003 eV/Å, and found its force constants by perturbation theory, at 500 eV and Γ. They were interpolated to 4×4×4 wavevectors, with the long-ranged forces of the Born charges. A mode's diffusivity sums its couplings to the others by the heat flux, and we gave that sum's delta function a Gaussian's standard deviation of 1.7 meV, which is four spacings of the lower half of the modes. The modes have Bose–Einstein statistics, and the structure is frozen at every temperature. Anharmonicity, the long free paths of sound waves, any electrons' heat and a film's interfaces are left out.", "known_error": "It usually reads low, and it failed its check on films. For about 55 bulk oxide glasses at room temperature, it gave a median 0.8 of the measured value, and 0.65 to 1.1 for eight in ten. About a quarter of those were measured as diffusivities, which we multiplied by our own heat capacities. For 19 oxide and nitride films the median was 0.8 too, but that range was 0.5 to 1.6, and it predicted the changes between one laboratory's films no better than assuming none. In–Zn and In–Ga–Zn oxides read 0.45 to 0.75, and no oxide of Hf or Zr could be checked. Other temperatures are nearly unchecked, and the cold values can be much lower still, as Si₃N₄'s was at 100 K.", "at_300_k_w_per_m_k": 1.18, "along_x_y_and_z_at_300_k_w_per_m_k": [1.2, 1.13, 1.22], "by_temperature_w_per_m_k": {"100 K": 0.451, "150 K": 0.717, "200 K": 0.919, "250 K": 1.07, "300 K": 1.18, "400 K": 1.34, "500 K": 1.43, "600 K": 1.49}}, "dielectric_response": {"method": "Perturbation theory in r²SCAN+rVV10 by our DFT code, on a shifted 2×2×2 mesh, with the ions' part from the harmonic modes at Γ. One soft mode can dominate that part in a cell.", "known_error": "These weren't themselves checked against measurements. In 356 oxide cells both constants were a median 2% above those of a method in VASP, whose static constant erred by about 25% against measured oxides. That one was 1.6 to 1.8 times too high for five of nine films with much La or Zr, and only 0.4 to 0.6 of the four highest measured constants, those of Nb₂O₅, SrTa₂O₆, LaLuO₃ and a bismuth borate.", "electronic_dielectric_constant": 3.62, "static_dielectric_constant": 8.9, "mean_born_charges_e": {"Ca": 2.47, "N": -2.35, "O": -2.0, "Si": 3.19}}, "run_times": ["r²SCAN+rVV10 relaxation, perturbation theory with a field and Allen–Feldman sums in our DFT code (100 atoms): 343 s on 16 vCPUs (AMD EPYC)."]}